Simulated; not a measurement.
{"material": "amorphous SiO₂/largely crystalline HfO₂ with an oxide layer of 50% Sn and 50% Sr", "family": "dipole layers between amorphous silica and largely crystalline hafnia", "design": {"dopant": "Sr", "codopant": "Sn", "share": 50}, "added_cations_1e14_per_cm2": {"Sn": 3.63, "Sr": 3.63}, "method": "Learned potentials made this structure. NEP89 quenched the two films, and PET-MAD relaxed them, and then, with every mass set to 25 u, melted the middle of the stack at 5000 K, held it at 3200 K for 4.5 ps, cooled it to 1400 K in 9 ps and then to 100 K, and relaxed it. r²SCAN at 500 eV (PAW, Γ point, dipole correction) then relaxed it for up to 12 steps, towards 0.12 eV/Å. Atoms tagged 0 stayed where the potentials put them, and those tagged 2 moved as one body. The undoped stacks' and crystalline oxides' values were calculated beforehand in the DFT code, with the same PAW files. A threshold shift is the vacuum step of a blank, which is the same stack with a layer of HfO₂, less this stack's.", "check_against_measurements": "This method missed its check: for six elements, differences between mean shifts were 0.32 V off, where 0.25 was allowed and predicting no change gives 0.44. That supports a large change's direction, and not its size. The other quantities are unchecked. No measured shift was compared for Sn. Measured with Sr alone, in other stacks: the most negative of five caps of unknown dose (Kirsch et al., Applied Physics Letters, 2008), whose shifts were 0.25 to 0.6 V in size (Sivasubramani et al., VLSI Symposium 2007).", "limits": "There is no silicon channel, gate metal or fixed charge, and the layer was put at the interface by hand. The potentials have no explicit long-range electrostatics. PET-MAD's energies favour large dipoles more than r²SCAN's do, so it probably exaggerates differences between layers. The slab's free faces can set its gap. The melt's height is fixed by an assumed volume for each oxide, which the added thickness mostly repeats.", "note": "This is one small glass. Its step scatters from glass to glass by 0.6 to 1.2 V, depending on the layer, so only the mean of many is a prediction. A state's shares are as the DFT code divides it among the atoms, and another division would give other shares.", "zero_of_the_shifts": "The blank only adds HfO₂ to HfO₂, which should shift nothing, yet its vacuum step lies 0.26 ± 0.05 V from that of the stack with no layer, for an unknown cause. So the zero of these shifts is unsure by about that much, and those from the blank were mostly more negative than the measured ones.", "threshold_shift_of_all_cells_V": {"mean": -0.624, "standard_error": 0.077, "cells": 123, "mean_from_the_stack_with_no_layer": -0.378}, "r2SCAN": {"vacuum_step_hafnia_less_silica_eV": -0.694, "slab_gap_eV": 2.877, "highest_filled_state_shares": {"Si": 0.0, "O": 0.95, "Hf": 0.04, "Sn": 0.01, "Sr": 0.0}, "lowest_empty_state_shares": {"Si": 0.04, "O": 0.6, "Hf": 0.04, "Sn": 0.29, "Sr": 0.03}, "threshold_shift_V": -0.702, "largest_force_left_eV_per_angstrom": 0.077, "dopants": {"Sn": {"effective_coordination_number": 5.28, "oxygen_bond_angstrom": 2.06, "share_of_its_oxygens_on_Si": 0.39, "share_of_its_oxygens_on_Hf": 0.61}, "Sr": {"effective_coordination_number": 4.93, "oxygen_bond_angstrom": 2.513, "share_of_its_oxygens_on_Si": 0.76, "share_of_its_oxygens_on_Hf": 0.12}}, "Si_O_Si_bridges": 42, "oxygens_on_one_Si": 12, "O_O_bonds": 0}, "structure_from_the_learned_potentials": {"cell_angstrom": [10.5, 10.5, 29.0], "elements": "Si O O Si O O O O O O O O O O Si O O O O Si O Si O Si O O O Si O O Si O Si Si O O O O O Si O O Si Si Si Si Si O O O O O O Si Si O O O Si Si Si Si O O O O O O Si Si O O O O Hf O O Hf Hf O O Hf O O O O O Hf Hf O O Hf Hf O O Hf O O O O O Hf O O O Hf Hf Hf O O Hf O O O Hf O O O O O O O O Hf O Hf Hf Hf Hf O O O O O O O O Hf Hf Hf Hf O O O O O O O Sn O O Sn Sr Sr Sn O O Sn Sr O O O Sr O", "tags": "10011111001101001000000010101101100110010001010000011001001111001111100122122122222111111222112121112121222112121222112211221121211122121222111111111111111111111111", "positions_angstrom": [[5.871, 5.447, 9.994], [6.033, 1.217, 6.408], [3.886, 8.082, 8.724], [3.511, 6.635, 11.868], [8.381, 2.162, 11.428], [9.14, 1.238, 13.789], [7.028, 3.454, 13.271], [4.504, 5.925, 10.779], [4.447, 2.524, 8.135], [1.002, 2.716, 5.372], [3.044, 2.55, 12.841], [0.393, 1.224, 18.058], [8.086, 0.843, 8.094], [1.345, 7.758, 9.788], [3.244, 1.565, 8.665], [6.092, 9.52, 7.94], [1.927, 6.099, 11.667], [9.304, 9.105, 8.143], [6.905, 5.936, 6.137], [1.547, 9.244, 5.975], [5.449, 5.414, 8.387], [9.769, 4.477, 8.604], [0.288, 3.91, 7.504], [2.596, 6.413, 6.098], [1.049, 0.229, 14.54], [10.462, 9.365, 5.696], [7.918, 9.717, 10.369], [6.982, 0.121, 7.111], [6.809, 8.56, 14.707], [3.238, 8.223, 11.673], [2.14, 1.703, 5.986], [6.347, 4.004, 10.712], [8.331, 6.339, 11.561], [4.805, 9.402, 8.912], [7.857, 9.764, 6.042], [9.359, 3.198, 9.468], [10.014, 0.647, 9.828], [8.753, 5.523, 7.914], [1.642, 5.239, 5.5], [2.301, 1.817, 11.634], [5.622, 3.816, 6.236], [9.032, 7.354, 6.079], [8.516, 5.862, 6.35], [10.147, 0.77, 15.021], [4.952, 2.414, 6.584], [8.158, 7.665, 14.293], [9.152, 8.893, 6.508], [4.192, 6.049, 6.079], [2.104, 0.169, 5.434], [2.278, 7.878, 5.393], [9.487, 4.816, 5.489], [2.9, 2.075, 10.142], [0.683, 2.204, 11.464], [5.515, 5.344, 6.751], [2.284, 7.912, 8.476], [5.02, 9.702, 10.524], [2.138, 6.531, 7.653], [2.01, 1.713, 7.622], [8.779, 10.264, 9.178], [9.82, 2.065, 10.554], [0.712, 6.488, 10.589], [7.584, 3.567, 11.725], [3.814, 0.082, 8.502], [1.738, 9.137, 7.579], [0.236, 5.318, 9.632], [9.326, 10.246, 16.015], [7.158, 6.427, 10.388], [2.681, 0.172, 11.842], [3.986, 9.654, 11.793], [0.465, 4.179, 5.914], [3.65, 2.209, 5.637], [7.659, 6.786, 12.964], [7.037, 10.059, 23.562], [1.79, 3.048, 23.579], [7.06, 8.281, 19.405], [1.79, 10.052, 23.567], [4.233, 6.544, 23.628], [1.85, 8.182, 19.461], [5.662, 3.048, 22.088], [9.477, 3.051, 23.625], [7.037, 3.055, 23.556], [0.417, 10.053, 22.096], [9.479, 6.555, 23.619], [8.241, 3.794, 16.46], [8.335, 1.194, 17.767], [8.454, 3.192, 19.341], [3.329, 1.467, 18.236], [4.713, 2.986, 17.846], [7.2, 4.828, 19.439], [1.789, 6.555, 23.578], [4.233, 3.042, 23.623], [0.419, 3.054, 22.104], [1.665, 4.998, 19.429], [8.388, 10.022, 19.784], [9.802, 4.802, 21.81], [4.41, 10.06, 18.361], [1.826, 8.3, 21.616], [0.584, 9.973, 19.901], [3.098, 9.953, 19.873], [9.135, 8.748, 13.665], [7.074, 8.302, 21.611], [9.743, 6.567, 17.129], [9.8, 8.304, 21.804], [0.577, 6.596, 20.039], [1.829, 4.805, 21.623], [8.332, 8.303, 23.193], [3.081, 1.295, 23.201], [7.206, 1.308, 19.493], [3.248, 6.699, 20.0], [7.075, 4.81, 21.607], [1.811, 1.14, 19.518], [4.232, 10.045, 23.626], [5.294, 8.18, 18.366], [9.478, 10.053, 23.619], [8.328, 1.303, 23.19], [7.072, 1.303, 21.604], [2.663, 9.063, 17.633], [5.97, 6.456, 19.997], [9.801, 1.306, 21.806], [4.546, 1.296, 21.804], [0.039, 8.213, 17.982], [3.414, 4.312, 18.662], [4.551, 4.799, 21.813], [3.081, 8.294, 23.201], [5.906, 2.973, 19.882], [4.409, 6.298, 18.405], [8.329, 4.802, 23.193], [9.658, 10.042, 18.219], [5.663, 10.048, 22.093], [0.964, 3.07, 19.88], [6.739, 1.269, 15.002], [2.228, 6.503, 17.916], [1.825, 1.307, 21.616], [4.549, 8.296, 21.81], [0.072, 4.796, 17.867], [7.039, 6.554, 23.572], [8.238, 6.482, 18.729], [0.42, 6.553, 22.101], [5.668, 6.549, 22.098], [3.084, 4.796, 23.206], [9.697, 2.921, 17.715], [10.152, 2.273, 15.749], [4.88, 9.746, 13.14], [4.342, 2.988, 15.958], [4.179, 6.483, 13.336], [8.51, 6.743, 15.56], [5.874, 10.102, 19.93], [8.687, 4.752, 11.685], [7.063, 10.395, 16.366], [9.838, 7.016, 11.355], [0.605, 6.98, 15.561], [8.143, 2.686, 14.85], [7.467, 10.314, 12.565], [0.908, 8.675, 13.225], [4.825, 8.252, 14.76], [7.768, 8.992, 17.595], [5.033, 9.827, 16.184], [2.29, 7.634, 16.266], [4.604, 4.108, 13.918], [5.859, 1.118, 17.89], [5.84, 4.809, 17.954], [4.228, 6.855, 16.193], [3.329, 0.886, 14.928], [2.885, 8.725, 14.675]]}, "structure_after_r2SCAN": {"cell_angstrom": [10.5, 10.5, 29.0], "elements": "Si O O Si O O O O O O O O O O Si O O O O Si O Si O Si O O O Si O O Si O Si Si O O O O O Si O O Si Si Si Si Si O O O O O O Si Si O O O Si Si Si Si O O O O O O Si Si O O O O Hf O O Hf Hf O O Hf O O O O O Hf Hf O O Hf Hf O O Hf O O O O O Hf O O O Hf Hf Hf O O Hf O O O Hf O O O O O O O O Hf O Hf Hf Hf Hf O O O O O O O O Hf Hf Hf Hf O O O O O O O Sn O O Sn Sr Sr Sn O O Sn Sr O O O Sr O", "tags": "10011111001101001000000010101101100110010001010000011001001111001111100122122122222111111222112121112121222112121222112211221121211122121222111111111111111111111111", "positions_angstrom": [[5.814, 5.46, 9.968], [6.033, 1.217, 6.408], [3.886, 8.082, 8.724], [3.409, 6.652, 11.756], [8.225, 2.184, 11.337], [8.71, 1.188, 13.674], [6.816, 3.479, 13.192], [4.434, 5.96, 10.698], [4.447, 2.524, 8.135], [1.002, 2.716, 5.372], [2.871, 2.483, 12.783], [-0.167, 0.924, 17.795], [8.086, 0.843, 8.094], [1.269, 7.738, 9.738], [3.244, 1.565, 8.665], [6.092, 9.52, 7.94], [1.863, 6.051, 11.603], [9.304, 9.105, 8.143], [6.905, 5.936, 6.137], [1.547, 9.244, 5.975], [5.449, 5.414, 8.387], [9.769, 4.477, 8.604], [0.288, 3.91, 7.504], [2.596, 6.413, 6.098], [0.595, 0.174, 14.426], [10.462, 9.365, 5.696], [7.846, 9.667, 10.336], [6.982, 0.121, 7.111], [6.351, 8.513, 14.459], [3.096, 8.216, 11.508], [2.14, 1.703, 5.986], [6.236, 4.017, 10.661], [8.23, 6.33, 11.467], [4.805, 9.402, 8.912], [7.857, 9.764, 6.042], [9.278, 3.186, 9.395], [9.935, 0.63, 9.868], [8.753, 5.523, 7.914], [1.642, 5.239, 5.5], [2.138, 1.83, 11.54], [5.622, 3.816, 6.236], [9.032, 7.354, 6.079], [8.516, 5.862, 6.35], [9.671, 0.664, 14.909], [4.952, 2.414, 6.584], [7.744, 7.646, 14.129], [9.152, 8.893, 6.508], [4.192, 6.049, 6.079], [2.104, 0.169, 5.434], [2.278, 7.878, 5.393], [9.487, 4.816, 5.489], [2.839, 2.12, 10.105], [0.545, 2.264, 11.405], [5.515, 5.344, 6.751], [2.284, 7.912, 8.476], [4.932, 9.731, 10.542], [2.138, 6.531, 7.653], [2.01, 1.713, 7.622], [8.736, 10.238, 9.18], [9.678, 2.081, 10.52], [0.652, 6.47, 10.558], [7.448, 3.583, 11.688], [3.814, 0.082, 8.502], [1.738, 9.137, 7.579], [0.227, 5.259, 9.648], [8.802, 10.112, 15.822], [7.12, 6.424, 10.247], [2.409, 0.153, 11.644], [3.748, 9.674, 11.698], [0.465, 4.179, 5.914], [3.65, 2.209, 5.637], [7.399, 6.751, 12.774], [6.339, 9.822, 23.265], [1.091, 2.811, 23.282], [6.43, 8.052, 19.123], [1.091, 9.815, 23.27], [3.535, 6.308, 23.331], [1.211, 7.948, 19.164], [4.964, 2.811, 21.791], [8.779, 2.814, 23.328], [6.339, 2.818, 23.258], [-0.282, 9.816, 21.798], [8.78, 6.318, 23.322], [7.823, 3.77, 16.417], [7.774, 1.04, 17.562], [7.82, 2.976, 19.191], [2.734, 1.239, 17.987], [4.103, 2.778, 17.658], [6.576, 4.629, 19.148], [1.091, 6.318, 23.281], [3.535, 2.806, 23.326], [-0.279, 2.817, 21.807], [1.06, 4.798, 19.163], [7.746, 9.791, 19.534], [9.104, 4.565, 21.513], [3.799, 9.838, 18.086], [1.127, 8.063, 21.319], [-0.06, 9.719, 19.626], [2.461, 9.7, 19.587], [8.757, 8.724, 13.538], [6.376, 8.065, 21.314], [9.177, 6.29, 16.875], [9.102, 8.067, 21.507], [-0.075, 6.378, 19.736], [1.13, 4.568, 21.326], [7.634, 8.066, 22.896], [2.383, 1.058, 22.904], [6.588, 1.087, 19.244], [2.602, 6.458, 19.726], [6.377, 4.573, 21.309], [1.206, 0.86, 19.248], [3.534, 9.808, 23.329], [4.668, 7.96, 18.092], [8.78, 9.816, 23.321], [7.63, 1.066, 22.892], [6.374, 1.066, 21.307], [2.045, 8.868, 17.316], [5.315, 6.219, 19.7], [9.103, 1.069, 21.508], [3.847, 1.059, 21.507], [-0.582, 7.979, 17.689], [2.787, 4.1, 18.394], [3.853, 4.562, 21.516], [2.383, 8.058, 22.904], [5.245, 2.748, 19.587], [3.783, 6.081, 18.111], [7.631, 4.565, 22.896], [9.043, 9.796, 17.965], [4.965, 9.812, 21.796], [0.247, 2.822, 19.516], [6.298, 1.261, 14.843], [1.642, 6.32, 17.633], [1.127, 1.07, 21.319], [3.851, 8.059, 21.513], [-0.434, 4.583, 17.662], [6.34, 6.317, 23.275], [7.609, 6.288, 18.478], [-0.279, 6.316, 21.804], [4.97, 6.312, 21.801], [2.386, 4.559, 22.909], [9.227, 2.707, 17.711], [9.656, 2.154, 15.682], [4.47, 9.801, 13.116], [3.802, 2.821, 15.765], [4.102, 6.505, 13.205], [7.927, 6.653, 15.372], [5.218, 9.89, 19.644], [8.579, 4.745, 11.634], [6.502, 10.308, 16.142], [9.756, 6.998, 11.293], [0.038, 6.633, 15.344], [7.765, 2.635, 14.811], [7.069, 10.297, 12.451], [0.474, 8.904, 12.816], [4.344, 8.127, 14.591], [7.124, 8.841, 17.326], [4.491, 9.672, 15.952], [1.695, 7.428, 15.95], [4.346, 4.091, 13.923], [5.277, 0.911, 17.616], [5.223, 4.599, 17.657], [3.662, 6.662, 15.937], [2.883, 0.81, 14.76], [2.358, 8.477, 14.357]]}, "run_times": ["melt and quench of 2 cells with the learned potential PET-MAD, 64 runs (164 atoms): 2,154 to 6,388 s each on 4 vCPUs (AMD EPYC, Intel Xeon).", "r²SCAN relaxation, 127 runs (164 atoms): 113 to 1,072 s each on 16 vCPUs (AMD EPYC, Intel Xeon).", "HSE06 single point, 3 runs (164 atoms): 432 to 1,224 s each on 16 vCPUs (AMD EPYC, Intel Xeon)."]}